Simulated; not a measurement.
{"material": "amorphous B₀.₅Si₀.₅O₀.₃₉N₀.₉₁ on GaN", "family": "amorphous insulators on GaN and silicon carbide", "design": {"channel": "GaN", "host": "Si", "guest": "B", "share": 0.5, "nitrogen": 0.7}, "what": "one cell of amorphous B₀.₅Si₀.₅O₀.₃₉N₀.₉₁", "formula": "B30N54O24Si30", "method": "Quenched from the melt with the learned potential PET-MAD, which also gave the vibrations, and relaxed with its cell in r²SCAN (our DFT code). The gap with vibrations is from one snapshot, so its difference from the gap at rest is noisy. A gap is at Γ. It passes over one filled level for every 20 anions, and up to as many empty ones that are spread over fewer than ten atoms. The optical permittivity is from r²SCAN in VASP.", "check_against_measurements": {"summary": "Barriers for holes were compared with 18 photoemission values from three groups, mostly of simple oxides on GaN. A change of insulator within one group's values was 0.63 eV off, against 1.03 eV for predicting no change, but among the metal oxides alone it was hardly better than predicting no change. Barriers for electrons failed the same check (1.6 eV off, no better than no change), and oxynitrides, the interface's own dipole and the other properties are unchecked.", "properties": {"barrier for holes": {"bar": "missed, with an error in a change of 0.63 eV, where 0.5 was allowed and predicting no change gives 1.03", "least_change_taken_as_resolved": "0.65 eV"}}, "failed": {"barrier for electrons": "an error in a change of 1.63 eV, against a bar of 0.50 and 1.60 for predicting no change"}}, "known_limit": "Against 12 measured cases on GaN and SiC, ten of this method's conduction edges were within about 0.8 eV, as often high as low. MgO's was about 3 eV too low, and that of an oxide of Al and Ti 1.5 eV too high. So a change in the barrier for electrons between insulators was no better than predicting none.", "caveats": ["By our own rule, a cell is partly crystallised if its cations' strongest Bragg peak is over half a perfect crystal's. Glassy ones have 0.15 to 0.4 of it, and some lie between.", "The hybrid's gaps of these glasses can miss those of real films by about 2 eV either way. Silica's is 9.9 eV against a measured 8.9 (Afanas'ev and Stesmans, 2000), and MgO's barriers on GaN are 2.3 eV for holes and 0.1 for electrons, against a measured 1.2 and 2.8 (Supardan and colleagues, 2019)."], "quench_ps": 14.1, "partly_crystallised": false, "density_g_cm3": 2.415, "optical_permittivity_zz": 3.046, "gap_ev": {"r2scan": 3.908, "hse06": 4.767, "dielectric_dependent_pbe0": 6.233, "dielectric_dependent_pbe0_with_vibrations": 5.62}, "cations": {"B": {"anions_around": 2.967, "median_bond_angstrom": 1.436}, "Si": {"anions_around": 4.033, "median_bond_angstrom": 1.721}}, "largest_force_left_ev_angstrom": 0.024, "structure_from_learned_potential": {"lattice_angstrom": [[11.71, 0.0, 0.0], [0.0, 11.71, 0.0], [0.0, 0.0, 11.71]], "sites_fractional": [["O", 0.2985, 0.1172, 0.01], ["B", 0.405, 0.1317, 0.5917], ["N", 0.115, 0.1688, 0.585], ["O", 0.4735, 0.2429, 0.3612], ["N", 0.3437, 0.3859, 0.4231], ["B", 0.213, 0.6873, 0.7361], ["Si", 0.8496, 0.8874, 0.919], ["B", 0.3107, 0.8461, 0.8489], ["B", 0.7409, 0.5537, 0.7752], ["N", 0.9065, 0.8179, 0.632], ["O", 0.0063, 0.3784, 0.5631], ["O", 0.8571, 0.9652, 0.8038], ["N", 0.807, 0.2062, 0.1055], ["B", 0.5836, 0.6139, 0.8775], ["O", 0.3838, 0.196, 0.685], ["N", 0.3181, 0.7447, 0.7851], ["N", 0.8575, 0.8114, 0.3925], ["N", 0.4395, 0.0372, 0.287], ["B", 0.6945, 0.2184, 0.1551], ["N", 0.1201, 0.677, 0.3183], ["Si", 0.1005, 0.7747, 0.9051], ["B", 0.2264, 0.3566, 0.4415], ["B", 0.1823, 0.6041, 0.2592], ["Si", 0.0311, 0.2604, 0.5019], ["O", 0.9944, 0.5879, 0.6079], ["N", 0.5092, 0.7231, 0.6305], ["Si", 0.9786, 0.771, 0.3082], ["O", 0.3494, 0.7084, 0.0718], ["N", 0.9247, 0.1829, 0.4382], ["B", 0.6458, 0.8154, 0.8775], ["Si", 0.9755, 0.7314, 0.0598], ["Si", 0.8189, 0.5781, 0.1597], ["N", 0.3443, 0.3598, 0.8094], ["N", 0.1231, 0.691, 0.0238], ["N", 0.5094, 0.7963, 0.4447], ["B", 0.2638, 0.6698, 0.5432], ["N", 0.0446, 0.0943, 0.28], ["N", 0.1615, 0.2526, 0.4077], ["Si", 0.2004, 0.798, 0.3634], ["N", 0.4314, 0.4087, 0.2353], ["O", 0.1239, 0.4395, 0.7469], ["O", 0.8897, 0.0504, 0.5991], ["N", 0.269, 0.5099, 0.9438], ["B", 0.5639, 0.8141, 0.5559], ["Si", 0.715, 0.0647, 0.3267], ["N", 0.6727, 0.539, 0.1976], ["Si", 0.9309, 0.9495, 0.688], ["O", 0.4684, 0.4022, 0.007], ["N", 0.6373, 0.3267, 0.1482], ["B", 0.6872, 0.5802, 0.5571], ["Si", 0.4046, 0.4613, 0.8978], ["N", 0.5951, 0.567, 0.4605], ["O", 0.8164, 0.9762, 0.0217], ["N", 0.3869, 0.9243, 0.896], ["N", 0.8455, 0.6163, 0.7865], ["N", 0.9775, 0.8273, 0.9461], ["Si", 0.6411, 0.0349, 0.5699], ["O", 0.962, 0.1296, 0.9543], ["B", 0.794, 0.6537, 0.9116], ["N", 0.6803, 0.5112, 0.6658], ["Si", 0.4841, 0.6577, 0.4988], ["N", 0.6938, 0.5669, 0.8916], ["B", 0.3319, 0.1781, 0.102], ["N", 0.3518, 0.601, 0.4857], ["B", 0.7052, 0.4264, 0.1619], ["Si", 0.1689, 0.1698, 0.2767], ["Si", 0.1339, 0.295, 0.0787], ["Si", 0.4962, 0.3347, 0.1249], ["N", 0.668, 0.8859, 0.5691], ["O", 0.2395, 0.0743, 0.8086], ["B", 0.9366, 0.1184, 0.3311], ["N", 0.0669, 0.005, 0.7254], ["N", 0.5563, 0.7341, 0.8674], ["O", 0.5168, 0.829, 0.197], ["B", 0.421, 0.3455, 0.3399], ["B", 0.7965, 0.7232, 0.3266], ["O", 0.2382, 0.7749, 0.496], ["N", 0.4812, 0.5588, 0.8268], ["B", 0.2066, 0.1691, 0.5074], ["Si", 0.6376, 0.076, 0.8285], ["N", 0.4503, 0.1929, 0.1307], ["Si", 0.459, 0.6942, 0.7661], ["N", 0.0831, 0.8819, 0.3503], ["Si", 0.797, 0.8076, 0.5281], ["O", 0.9117, 0.3375, 0.9403], ["Si", 0.8926, 0.6666, 0.6586], ["O", 0.6631, 0.0911, 0.6949], ["B", 0.8463, 0.1131, 0.5082], ["B", 0.1094, 0.9907, 0.3053], ["B", 0.0694, 0.1296, 0.6913], ["N", 0.2111, 0.6199, 0.6393], ["O", 0.7314, 0.1445, 0.9012], ["N", 0.3134, 0.8413, 0.2756], ["N", 0.864, 0.6421, 0.034], ["Si", 0.8283, 0.1115, 0.9981], ["N", 0.676, 0.7231, 0.3115], ["N", 0.4932, 0.0937, 0.8679], ["N", 0.614, 0.9341, 0.8645], ["N", 0.0215, 0.3145, 0.1525], ["N", 0.73, 0.1002, 0.4716], ["N", 0.5046, 0.0784, 0.5361], ["B", 0.3307, 0.969, 0.2782], ["Si", 0.5843, 0.8317, 0.3213], ["O", 0.8461, 0.0629, 0.285], ["B", 0.4179, 0.3029, 0.7245], ["Si", 0.0035, 0.2467, 0.8897], ["O", 0.9811, 0.8095, 0.1725], ["B", 0.5955, 0.4294, 0.6786], ["Si", 0.3527, 0.0697, 0.8926], ["N", 0.7758, 0.6642, 0.56], ["Si", 0.4031, 0.7504, 0.1968], ["N", 0.3182, 0.1267, 0.5015], ["Si", 0.2459, 0.613, 0.0466], ["N", 0.7565, 0.7793, 0.9058], ["N", 0.8784, 0.6487, 0.2742], ["N", 0.4529, 0.6202, 0.259], ["O", 0.6556, 0.944, 0.3366], ["O", 0.1099, 0.7024, 0.7905], ["N", 0.2369, 0.2364, 0.1618], ["N", 0.1373, 0.3009, 0.934], ["N", 0.8245, 0.4328, 0.1413], ["N", 0.2578, 0.5486, 0.1897], ["B", 0.16, 0.9896, 0.7985], ["B", 0.5099, 0.1155, 0.2094], ["B", 0.3839, 0.5245, 0.2305], ["N", 0.6341, 0.1274, 0.2197], ["Si", 0.0987, 0.4945, 0.6158], ["Si", 0.2082, 0.4029, 0.8496], ["N", 0.2282, 0.0335, 0.2905], ["Si", 0.4352, 0.1165, 0.4108], ["O", 0.1885, 0.8867, 0.8651], ["N", 0.1926, 0.4527, 0.509], ["O", 0.017, 0.2113, 0.7569], ["N", 0.5217, 0.3495, 0.6878], ["B", 0.3085, 0.4896, 0.4794], ["Si", 0.6026, 0.5976, 0.3078], ["B", 0.5005, 0.9674, 0.8796], ["Si", 0.8956, 0.3256, 0.084]]}, "structure_after_r2scan": {"lattice_angstrom": [[11.79, -0.075, -0.214], [-0.075, 11.844, 0.01], [-0.214, 0.01, 11.365]], "sites_fractional": [["O", 0.2999, 0.1072, 0.0159], ["B", 0.4081, 0.131, 0.5945], ["N", 0.1178, 0.17, 0.5905], ["O", 0.4724, 0.2453, 0.365], ["N", 0.339, 0.3843, 0.4216], ["B", 0.2092, 0.6892, 0.7299], ["Si", 0.8522, 0.8879, 0.9239], ["B", 0.3109, 0.843, 0.8528], ["B", 0.7408, 0.5549, 0.7775], ["N", 0.9065, 0.8168, 0.6381], ["O", 0.0048, 0.3774, 0.5521], ["O", 0.8555, 0.9677, 0.8072], ["N", 0.8121, 0.209, 0.1156], ["B", 0.583, 0.6151, 0.8787], ["O", 0.3927, 0.1937, 0.6914], ["N", 0.3156, 0.7454, 0.7828], ["N", 0.855, 0.8179, 0.3941], ["N", 0.4328, 0.0444, 0.2775], ["B", 0.6973, 0.2211, 0.1561], ["N", 0.1274, 0.6752, 0.3176], ["Si", 0.0999, 0.7736, 0.903], ["B", 0.2222, 0.3558, 0.437], ["B", 0.1872, 0.6015, 0.2611], ["Si", 0.0311, 0.2575, 0.4994], ["O", 0.9875, 0.5847, 0.6044], ["N", 0.5066, 0.7264, 0.6295], ["Si", 0.9747, 0.776, 0.3133], ["O", 0.3442, 0.7078, 0.062], ["N", 0.9243, 0.1767, 0.4358], ["B", 0.6474, 0.8145, 0.883], ["Si", 0.979, 0.7288, 0.0597], ["Si", 0.8224, 0.5781, 0.1649], ["N", 0.3423, 0.3601, 0.8066], ["N", 0.1204, 0.686, 0.0229], ["N", 0.5099, 0.7943, 0.4375], ["B", 0.2657, 0.6684, 0.5374], ["N", 0.0409, 0.088, 0.2772], ["N", 0.1585, 0.2497, 0.4071], ["Si", 0.2032, 0.7981, 0.3589], ["N", 0.4382, 0.4135, 0.2391], ["O", 0.1218, 0.4385, 0.7398], ["O", 0.8884, 0.0466, 0.5993], ["N", 0.2677, 0.5086, 0.9397], ["B", 0.5626, 0.8148, 0.5542], ["Si", 0.7128, 0.062, 0.3234], ["N", 0.6785, 0.5374, 0.1991], ["Si", 0.9306, 0.9488, 0.6928], ["O", 0.4726, 0.4126, 0.008], ["N", 0.6427, 0.3283, 0.1492], ["B", 0.6853, 0.5829, 0.5556], ["Si", 0.4027, 0.4648, 0.895], ["N", 0.5926, 0.5702, 0.4571], ["O", 0.8265, 0.9753, 0.0312], ["N", 0.3895, 0.919, 0.9029], ["N", 0.8465, 0.6158, 0.7905], ["N", 0.9798, 0.8257, 0.9439], ["Si", 0.6402, 0.0344, 0.5703], ["O", 0.9641, 0.1333, 0.9639], ["B", 0.7949, 0.6553, 0.9144], ["N", 0.6796, 0.5132, 0.6651], ["Si", 0.4824, 0.6585, 0.4942], ["N", 0.6929, 0.5701, 0.8934], ["B", 0.3328, 0.1793, 0.1033], ["N", 0.3508, 0.5984, 0.4826], ["B", 0.7115, 0.4267, 0.1644], ["Si", 0.1642, 0.1653, 0.2733], ["Si", 0.1383, 0.3002, 0.0812], ["Si", 0.5012, 0.3413, 0.1268], ["N", 0.6662, 0.887, 0.5705], ["O", 0.2477, 0.0664, 0.8038], ["B", 0.934, 0.1103, 0.3281], ["N", 0.0656, 0.0059, 0.7313], ["N", 0.5568, 0.7342, 0.8736], ["O", 0.512, 0.8319, 0.1863], ["B", 0.4206, 0.3467, 0.3426], ["B", 0.7948, 0.7281, 0.3271], ["O", 0.2521, 0.7767, 0.4935], ["N", 0.4782, 0.5625, 0.8249], ["B", 0.2066, 0.1696, 0.5108], ["Si", 0.6377, 0.0718, 0.8356], ["N", 0.4512, 0.2031, 0.1264], ["Si", 0.4563, 0.6976, 0.7674], ["N", 0.0854, 0.8798, 0.3552], ["Si", 0.794, 0.8103, 0.5312], ["O", 0.9115, 0.3373, 0.942], ["Si", 0.8925, 0.6654, 0.6601], ["O", 0.6635, 0.0906, 0.6994], ["B", 0.8449, 0.111, 0.5076], ["B", 0.1074, 0.9876, 0.306], ["B", 0.067, 0.1284, 0.695], ["N", 0.2049, 0.622, 0.6307], ["O", 0.732, 0.1404, 0.9124], ["N", 0.3104, 0.843, 0.2654], ["N", 0.8662, 0.6408, 0.0375], ["Si", 0.8339, 0.1102, 0.0094], ["N", 0.6758, 0.7264, 0.3028], ["N", 0.4965, 0.0868, 0.8765], ["N", 0.6154, 0.9308, 0.8692], ["N", 0.0291, 0.317, 0.1582], ["N", 0.7278, 0.1007, 0.4712], ["N", 0.5028, 0.0757, 0.536], ["B", 0.3267, 0.9702, 0.2703], ["Si", 0.5833, 0.8312, 0.3138], ["O", 0.8425, 0.0502, 0.2851], ["B", 0.4187, 0.3038, 0.7258], ["Si", 0.0003, 0.2471, 0.8913], ["O", 0.9819, 0.809, 0.173], ["B", 0.5945, 0.4317, 0.6771], ["Si", 0.3575, 0.0626, 0.8977], ["N", 0.7723, 0.6677, 0.5596], ["Si", 0.3999, 0.7525, 0.1891], ["N", 0.3172, 0.129, 0.5033], ["Si", 0.2428, 0.6097, 0.044], ["N", 0.7587, 0.7802, 0.9099], ["N", 0.8786, 0.6531, 0.2838], ["N", 0.4552, 0.6239, 0.2509], ["O", 0.647, 0.9462, 0.3338], ["O", 0.1078, 0.7051, 0.7838], ["N", 0.2391, 0.2339, 0.1636], ["N", 0.1357, 0.3024, 0.9324], ["N", 0.8306, 0.4343, 0.1477], ["N", 0.2598, 0.5464, 0.19], ["B", 0.1636, 0.9865, 0.7997], ["B", 0.5093, 0.1214, 0.2027], ["B", 0.3871, 0.5258, 0.2295], ["N", 0.6336, 0.1292, 0.2142], ["Si", 0.0946, 0.4957, 0.606], ["Si", 0.2073, 0.4007, 0.845], ["N", 0.2246, 0.0307, 0.2885], ["Si", 0.4304, 0.1187, 0.408], ["O", 0.191, 0.884, 0.8688], ["N", 0.1883, 0.4542, 0.4991], ["O", 0.0078, 0.208, 0.7556], ["N", 0.5197, 0.3538, 0.6884], ["B", 0.3046, 0.4889, 0.4741], ["Si", 0.603, 0.6003, 0.3022], ["B", 0.5029, 0.9612, 0.8865], ["Si", 0.8996, 0.3278, 0.0903]]}, "run_times": ["r²SCAN and HSE06 on the channel's crystal in our DFT code (4 atoms): 11 s on 16 vCPUs (Intel Xeon).", "melt, quench and vibrations of the glass with PET-MAD, 6 runs (138 atoms): 3,521 to 3,657 s each on 4 vCPUs (AMD EPYC).", "r²SCAN relaxation of the glass in our DFT code, with no result, 2 runs: 239 to 408 s each on 16 vCPUs (AMD EPYC, Intel Xeon).", "r²SCAN relaxation of the glass in our DFT code, 4 runs (138 atoms): 131 to 384 s each on 16 vCPUs (AMD EPYC, Intel Xeon).", "levels of the glass in our DFT code, once with HSE06 and twice with dielectric-dependent PBE0, 4 runs (138 atoms): 196 to 480 s each on 16 vCPUs (AMD EPYC, Intel Xeon).", "melt and quench of the insulator on the channel with PET-MAD, 10 runs (317 atoms): 929 to 4,450 s each on 16 vCPUs (AMD EPYC, Intel Xeon).", "r²SCAN relaxation of the stack in our DFT code, 10 runs (407 atoms): 324 to 1,122 s each on 16 vCPUs (AMD EPYC, Intel Xeon)."]}